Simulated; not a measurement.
{"formula": "CaY2SnO6", "space_group": "R3", "property": "Pockels effect", "method": {"name": "r²SCAN perturbation theory for χ⁽²⁾, the Raman tensors, the Born charges and the vibrations at Γ, in a clamped cell at 0 K and at low optical frequency", "program": "The DFT code, with our own scripts for combining those by Veithen, Gonze and Ghosez's formula", "known_error": "In our tests on ten bulk crystals with gaps over 1.5 eV in r²SCAN, a main entry was typically 16% from the measured one and 0.6 to 1.3 times it, but three or four times off against films of AlN and GaN, and other entries were rougher."}, "notes": ["r is in Voigt's notation, with x along a and z along c. Symmetry gives the entries that aren't listed, and all change sign in the inverted crystal.", "Each largest value is over all polarisations of the light and directions of the field. The field's sense, which isn't given, is the one that makes r positive, and its parts' signs follow that.", "A field E changes the refractive index n by −n³rE/2.", "Where a cation has a lone pair, as Pb, Bi and Sn can, r²SCAN can greatly overstate the polar distortion, as it did in PbTiO₃ and Sn₂P₂S₆.", "The values leave out spin–orbit coupling.", "The remaining notes are on the crystal's structure and ground state.", "The gap in r²SCAN is typically 20 to 30% too narrow, by our tests."], "values": {"largest_r_pm_per_V": 1.12, "largest_n3r_pm_per_V": 8.38, "largest_n3r_over_the_permittivity_along_the_field_pm_per_V": 0.65, "of_the_largest_r": {"light_polarised": "at θ = 85° from z and φ = 24° from x", "field": "at θ = 36° from z and φ = −76° from x", "electrons_part_pm_per_V": 0.14, "ions_part_pm_per_V": 0.98, "clamped_permittivity_along_the_field": 13.0, "vibrations_that_give_most": [{"frequency_cm-1": 209, "part_pm_per_V": 0.43, "kinetic_energy": "60% on Y, 20% on Ca and 13% on Sn"}, {"frequency_cm-1": 480, "part_pm_per_V": 0.17, "kinetic_energy": "95% on O"}, {"frequency_cm-1": 377, "part_pm_per_V": 0.15, "kinetic_energy": "91% on O"}]}, "r_pm_per_V": {"r13": -0.92, "r33": 0.89, "r11": -0.55, "r22": -0.29, "r41": -0.26, "r51": 0.05}, "electrons_parts_pm_per_V": {"r13": -0.09, "r33": 0.14, "r11": -0.22, "r22": 0.16, "r41": 0.0, "r51": -0.1}, "ions_parts_pm_per_V": {"r13": -0.83, "r33": 0.75, "r11": -0.33, "r22": -0.46, "r41": -0.26, "r51": 0.15}, "refractive_indices_for_light_polarised": {"across c": 1.955, "along c": 1.904}}, "structure": {"cell": {"a": 5.678, "c": 14.918}, "sites": [["Ca", "3a", 0, 0, 0], ["Y", "3a", 0, 0, 0.2184], ["Y", "3a", 0, 0, 0.7219], ["Sn", "3a", 0, 0, 0.5111], ["O", "9b", 0.0051, 0.3704, 0.7792], ["O", "9b", 0.0553, 0.6689, 0.2723]], "relaxed_in": "r²SCAN", "starting_structure": "a calculated one from the Alexandria database"}, "ground_state": {"method": "r²SCAN", "program": "dft", "energy_above_hull_meV_per_atom": 58, "magnetic_order": "none"}, "notes_on_the_results": {"notes": ["The electrons' response keeps r²SCAN's own gap, which is about 4.3 eV on its k-mesh, though a mesh can miss the band edges. The cell is clamped, as above its acoustic resonances, so the part that a piezoelectric strain adds is left out.", "The product n³r is largest for about the same light and field as r.", "The ratio of n³r to the clamped permittivity along the field is largest for about the same light and field as r."]}, "run_times": {"this_property": ["r²SCAN DFPT Raman tensors and χ⁽²⁾ with their ground state (10 atoms, 3×3×3 k-mesh, 4×4×4 k-mesh for the density and further k-points of its own for the field's response): 25 s on 16 vCPUs (Intel Xeon).", "r²SCAN DFPT Γ-point phonons, permittivity and Born charges with their ground state (10 atoms, 4×4×4 k-mesh, further k-points of its own for the field's response): 22 s on 16 vCPUs (Intel Xeon).", "Together these used 13 vCPU-minutes."]}}